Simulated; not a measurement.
{"formula": "YAg2", "space_group": "I4/mmm", "property": "relaxed structure and ground state", "method": {"name": "BEEF-vdW", "program": "VASP 6.6.1", "in_general": "The crystal is relaxed with density functional theory in VASP, a plane-wave PAW code, using BEEF-vdW, a nonlocal van der Waals functional that was trained on molecules, solids and surfaces, with spin. DFT starts from a learned potential's guess (PET-MAD or PET-OMat) where that lies near the starting structure, and from the starting structure too where the guess goes far. A few collinear magnetic orders are tried wherever a moment survives, and the relaxation keeps the starting symmetry unless such an order lowers it. All this is at 0 K, for perfectly ordered crystals, without zero-point energy, spin–orbit coupling or a Hubbard U. VASP gives the energies, forces and stresses, and our own optimiser moves the atoms and the cell, with the stress corrected for the finite cutoff."}, "values": {"volume_Å3_per_atom": 22.3, "density_g_per_cm3": 7.56, "formation_energy_eV_per_atom": -0.32, "band_gap_eV": 0.0, "magnetic_order": "none"}, "structure": {"cell": {"a": 3.777, "c": 9.378}, "sites": [["Y", "2a", 0, 0, 0], ["Ag", "4e", 0, 0, 0.3311]], "relaxed_in": "BEEF-vdW", "starting_structure": "a calculated one from the Materials Project", "before_relaxation": {"space_group": "I4/mmm", "cell": {"a": 3.72, "c": 9.217}, "sites": [["Y", "2a", 0, 0, 0], ["Ag", "4e", 0, 0, 0.3293]]}}, "notes_on_the_results": {"notes": ["Relaxed YAg₂: space group I4/mmm, 3 atoms in the primitive cell, 22.30 Å³ per atom, 7.56 g/cm³", "Neighbours: Y has 10 Ag (2 at 3.10 and 8 at 3.11 Å). Ag has 5 Ag (4 at 3.07 and 1 at 3.17 Å) and 5 Y (1 at 3.10 and 4 at 3.11 Å). The shortest Y–Y distance is 3.78 Å.", "Formation energy: −0.320 eV per atom, from hcp Y (space group P6_3/mmc) and fcc Ag (space group Fm-3m).", "Magnetism: no moments. No lower state came from starting with parallel spins.", "Band gap (BEEF-vdW): none, so it is a metal. The density of states at the Fermi level, averaged over about 0.1 eV, is 0.44 per eV per atom."]}, "run_times": {"this_calculation": ["VASP, BEEF-vdW single point, 3 runs (3 atoms, light settings): from 23 s (400 k-points) to 34 s (400 k-points, spin-polarised) on 16 vCPUs, summing to 84 s.", "The learned potential PET-OMat, finite-difference Hessian to precondition DFT's relaxation, 2 runs (3 atoms): 8 to 11 s each on 4 vCPUs (AMD EPYC).", "VASP, BEEF-vdW relaxation, 2 runs (3 atoms, 3 steps): 48 s (288 k-points) and 3.6 min (1,600 k-points) on 16 vCPUs (AMD EPYC).", "VASP, BEEF-vdW single point with band energies (3 atoms, 864 k-points, bands at 153 k-points): 80 s on 16 vCPUs (Intel Xeon).", "Together these used 1.9 vCPU-hours."]}}